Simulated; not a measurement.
{"series": "The hops that limit the travel of guests with a vacancy of Te in zinc-blende ZnTe, at the charge +1", "what_changes": "the guest", "about": "These values are gathered from the members' own records, and the series may have further members that aren't given here. A pair of members is compared in the methods that have both. The methods disagree on it if two put it in opposite orders, each by more than any stated margin, and it's otherwise too close to tell if one is within that margin. Signs are counted likewise. A percentage is null where the mean size is within the margin. Agreement between methods doesn't show that they're right.", "quantities": [{"quantity": "the migration volume, in Å³", "methods_and_checks": ["Plane-wave PAW DFT, from supercells' stresses, with each method on its own lattice. This kind missed its check against measurements. The main methods missed five measured migration volumes, all small, by 93% of their mean size on average. Only one was in a host with a gap, germanium, where r²SCAN has the right sign but over twice the size. No saddle's anisotropy was checked. A migration volume can depend on the supercell's size, mostly in oxides and Ge. In r²SCAN a larger supercell changed 13 of 77 migration volumes by over 10% and 0.5 Å³, with a median of 19% among those. Ten of them were among the 32 in oxides, and two among the five in Ge."], "members": [{"member": "As on a site of Te paired with a vacancy of Te", "note": "The atom that moves most is As.", "r²SCAN": -16.7, "HSE06": -17.5, "PBEsol": -18.2}, {"member": "Cl on a site of Te paired with a vacancy of Te", "note": "The atom that moves most is Te.", "r²SCAN": 28.7, "HSE06": 27.3, "DD-r²SCAN": 28.1}, {"member": "P on a site of Te paired with a vacancy of Te", "note": "The atom that moves most is P.", "r²SCAN": -17.0, "HSE06": -17.9, "PBEsol": -19.1}], "agreement": {"margin": 0.7, "all methods": {"on_each_member's_sign": {"agree": 3, "disagree": 0}, "on_each_pair's_order": {"agree": 2, "disagree": 0, "too_close_to_tell": 1}}, "HSE06 against r²SCAN": {"on_each_member's_sign": {"agree": 3, "disagree": 0}, "on_each_pair's_order": {"agree": 2, "disagree": 0, "too_close_to_tell": 1}, "mean_difference": -1.03, "mean_absolute_difference_as_percent_of_the_mean_size": 5.0, "mean_absolute_difference_in_changes_between_members_as_percent_of_their_mean_size": 1.3}, "PBEsol against r²SCAN": {"on_each_member's_sign": {"agree": 2, "disagree": 0}, "on_each_pair's_order": {"agree": 0, "disagree": 0, "too_close_to_tell": 1}, "mean_difference": -1.8, "mean_absolute_difference_as_percent_of_the_mean_size": 10.7, "mean_absolute_difference_in_changes_between_members_as_percent_of_their_mean_size": null}}}]}